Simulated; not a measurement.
{"formula": "BaZrGeO5", "space_group": "C2/c", "property": "refractive index and optical absorption", "method": {"name": "r²SCAN by independent particles, moved to HSE06's gap, without excitons, local fields, phonons or spin–orbit coupling", "program": "dft", "known_error": "In our tests on 54 crystals with direct gaps over 1.2 eV, it missed the refractive index measured below the gap by 3% on average, while Abbe numbers were about a quarter too high, and absorption near the edge was often only half the measured."}, "notes": ["The remaining notes are on the crystal's structure and ground state.", "The gap in r²SCAN is typically 20 to 30% too narrow, by our tests."], "structure": {"cell": {"a": 7.156, "b": 9.597, "c": 7.636, "beta": 113.46}, "sites": [["Ba", "4e", 0, 0.332, 0.25], ["Zr", "4a", 0, 0, 0], ["Ge", "4e", 0, 0.687, 0.25], ["O", "4e", 0, 0.0661, 0.25], ["O", "8f", 0.0914, 0.207, 0.6117], ["O", "8f", 0.1903, 0.425, 0.9054]], "relaxed_in": "r²SCAN", "starting_structure": "a calculated one from the Alexandria database"}, "values": {"refractive_index_at_long_wavelengths": 1.86, "electronic_permittivity": 3.47, "refractive_index_at_589_nm": 1.89, "refractive_index_at_589_nm_by_polarisation": {"nearly perpendicular to the bc plane": 1.85, "along b": 1.89, "at 8° from c": 1.93}, "birefringence_at_long_wavelengths": 0.072, "birefringence_at_589_nm": 0.079, "abbe_number": 43, "onset_of_direct_absorption_at_1_per_μm_eV": 5.72, "onset_above_band_gap_eV": 0.37, "onset_of_direct_absorption_at_10_per_μm_eV": 6.36, "direct_absorption_at_589_nm_per_μm": 0, "efficiency_of_an_ideal_solar_cell_0.5_μm_thick_by_direct_absorption_percent": 0.0}, "ground_state": {"method": "r²SCAN", "program": "dft", "energy_above_hull_meV_per_atom": 13, "magnetic_order": "none"}, "notes_on_the_results": {"notes": ["Every transition is moved up by 1.13 eV, which makes the least direct gap 5.36 eV, as in HSE06. That is also its band gap, to within 0.02 eV.", "The transition across r²SCAN's least direct gap, at Γ, is weak: its Kane energy 2|p|²/m is 0.06 eV, as a mean over polarisations. The first transition at that point whose mean Kane energy is 1 eV or more lies 1.12 eV higher.", "Direct absorption that is under 1 per μm, but can still matter in a thick piece, begins at the least direct gap of 5.36 eV.", "Some polarisation reaches 1 per μm at 5.62 eV, and at 6.02 eV all of them do, a spread of 0.39 eV. The first polarisation lies along b and the last at 9° from a, 90° apart.", "Up to 12 eV, the mean ε₂, smoothed, has a peak of 4.7 at 7.5 eV.", "The onsets share the error of HSE06's gap. In our tests on crystals other than halides to which it gave 4 to 6 eV, HSE06 missed 14 measured band gaps by 0.4 eV on average, nearly always too narrow, and 28 edges of absorption by as much, either way."]}, "run_times": {"this_property": ["HSE06 single point with band energies (16 atoms, 24 k-points, bands at 3 k-points): 22 s on 16 vCPUs (AMD EPYC).", "r²SCAN single point with independent-particle optics, 2 runs (16 atoms, 84 k-points): 25 s (1 k-point for the optics, 49 empty bands) and 8.2 min (71 empty bands) on 4 vCPUs (AMD EPYC).", "Together these used 40 vCPU-minutes."]}}